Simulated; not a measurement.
{"formula": "Pb2(SO4)F2", "space_group": "C2/c", "property": "point defect", "of": {"defect": "Dy on Pb's site"}, "method": {"name": "DD-RSH-CAM supercell at one k-point, with the atoms held where r²SCAN left them after a search in PBEsol, and corrected for its size, with the 4f electrons of Dy held in the core, as many as Dy³⁺ has", "program": "VASP 6.6.1, with our DFT code for the band gap and the permittivities, and pydefect 0.10.1 for the correction", "known_error": "This sort of defect wasn't checked systematically, but donors' levels deeper than 0.1 eV were 0.4 eV from measured ones on average, and anion vacancies' 0.2 eV; any level at which the 4f shell of Dy gains or loses an electron is missing, and so is any charge that needs one."}, "notes": ["Charges from +1 to −1 were calculated, in a supercell of 54 atoms whose images lie 9.6 Å apart. There, at one mean-value k-point, away from Γ, VASP relaxed twelve defect structures with PBEsol, and then, with r²SCAN, the best at each charge that the defect held. A relaxation stops, often at its first step in the second functional, once it is predicted to gain under 4 meV more in the first or 8 meV in the second, and that gain is counted. One that runs out of steps may have up to 50 meV left. The size correction (after Kumagai and Oba) uses a static permittivity of 20 to 40 by axis.", "This Dy has its usual valence at a charge of +1, so at −1 the last electrons may be trapped on the host's atoms beside it. Only the nearest neighbours are listed, so longer bonds may be left out.", "In our tests on nine oxides of Zn, Cd or main-group metals, DD-RSH-CAM's gap was always wider than the measured one, by 0.7 eV on average. So this gap may be too wide, and levels may lie nearer one edge or both than is given.", "The remaining notes are on the crystal's structure and ground state.", "The gap in r²SCAN is typically 20 to 30% too narrow, by our tests.", "With spin–orbit coupling a gap in r²SCAN is usually too narrow, so it needn't be nearer the real one than the gap without."], "caution": "Some of these results are doubtful; see the notes after them.", "structure": {"cell": {"a": 14.317, "b": 4.434, "c": 8.643, "beta": 107.91}, "sites": [["Pb", "8f", 0.155, -0.0118, 0.0765], ["S", "4e", 0, 0.5463, 0.25], ["O", "8f", -0.0054, 0.2562, 0.6077], ["O", "8f", 0.0899, 0.3609, 0.2874], ["F", "8f", 0.2471, 0.4677, 0.1209]], "relaxed_in": "r²SCAN", "starting_structure": "a measured one from the Crystallography Open Database"}, "values": {"host_band_gap_eV": 6.51, "stable_charges": [1, -1], "transition_levels": [{"charges": "+1/-1", "above_valence_band_eV": 4.89, "below_conduction_band_eV": 1.62}]}, "ground_state": {"method": "r²SCAN", "program": "our DFT code", "energy_above_hull_meV_per_atom": 0, "magnetic_order": "none"}, "notes_on_the_results": {"notes": ["VASP then ran DD-RSH-CAM on three of the defect's structures and on the perfect cell, with the atoms held. Those are the states that were stable in r²SCAN or might become so, and the hybrid hasn't tested any other charge. The valence-band top is the perfect cell's highest level, moved by r²SCAN's step from its k-point to the true top, and the gap of 6.5 eV is DD-RSH-CAM's by our DFT code. These values leave out spin–orbit coupling, which narrows the ground state's gap by 0.52 eV. DD-RSH-CAM's share of exact exchange falls from 100% at short range to 28% at long range, which is the inverse of the crystal's electronic permittivity, and is half way between at 0.4 Å.", "As the Fermi level rises through the gap, the defect's charge goes from +1 to −1. (+1/−1) lies 4.89 eV above the valence-band top and 1.62 eV below the conduction-band bottom. It takes more than one electron at once (negative U), and there the charge 0 lies 0.25 eV higher.", "Counting from the valence-band top, the study from r²SCAN's energies, in HSE06's gap of 5.1 eV, has (+1/−1) at 4.04 eV. That puts (+1/−1) 1.02 eV below HSE06's conduction-band bottom.", "At a charge of +1, it has 4 F at 2.24 Å and 4 O at 2.33 to 2.83 Å, where Pb had 4 F at 2.47 to 2.63 Å and 4 O at 2.54 to 2.84 Å. At a charge of −1, it has 4 F at 2.08 to 2.26 Å and 3 O at 2.30 to 2.37 Å, where Pb had 4 F at 2.47 to 2.63 Å and 4 O at 2.54 to 2.84 Å (of which 1 O is now 3.24 Å away), and lies 0.5 Å off the site, and one F atom has moved 1.0 Å towards the defect's site.", "At a charge of −1 at least one starting structure didn't settle, or rearranged the whole cell, and is left out. The 4f electrons of Dy are held in the core, so any band edge, level or trapping that they would bring is left out."]}, "run_times": {"this_property": ["Our DFT code, r²SCAN DFPT permittivity and Born charges with their ground state (18 atoms, 36 k-points, further k-points of its own for the field's response): 12 s on 16 vCPUs (AMD EPYC).", "Our DFT code, RPA@r²SCAN dielectric matrix at one q-point with its ground state (18 atoms, 3 k-points, 1,089 empty bands, 150 eV screening cutoff): 20 s on 16 vCPUs (AMD EPYC).", "Our DFT code, DD-RSH-CAM single point (18 atoms, 30 k-points): 55 s on 16 vCPUs (AMD EPYC).", "Our DFT code, DD-RSH-CAM's screened stand-in single point with band energies (18 atoms, 30 k-points, bands at 3 k-points): 90 s on 16 vCPUs (AMD EPYC).", "Our DFT code, r²SCAN single point (18 atoms, 36 k-points): 10 s on 4 vCPUs (AMD EPYC).", "Our DFT code, r²SCAN single point (18 atoms, 144 k-points): 8 s on 16 vCPUs (AMD EPYC).", "Our DFT code, HSE06 single point with band energies (18 atoms, 30 k-points, bands at 3 k-points): 94 s on 16 vCPUs (AMD EPYC).", "Our DFT code, r²SCAN single point with band energies (18 atoms, 80 k-points, bands at 4 k-points): 16 s on 4 vCPUs (AMD EPYC).", "Our DFT code, r²SCAN DFPT Γ-point phonons, permittivity and Born charges with their ground state (18 atoms, 36 k-points, further k-points of its own for the field's response): 27 s on 16 vCPUs (AMD EPYC).", "pydefect, finite-size charge corrections, 13 runs: 1 to 2 s each on 4 vCPUs (AMD EPYC), summing to 24 s.", "Its runs, timed or not, include those on the perfect crystal, and the semilocal search for the defect's structures."]}}